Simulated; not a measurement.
{"formula": "NaAlSiO4", "space_group": "P2_13", "property": "Seebeck coefficient against doping and temperature", "of": {"carriers": "holes"}, "method": {"name": "Boltzmann equation at a constant relaxation time, on r²SCAN's bands with spin–orbit coupling", "program": "The DFT code and BoltzTraP2 26.3.1", "known_error": "In our only tests with gaps over 1 eV in r²SCAN, on three oxides and TiCoSb, whose gaps reach 2.2 eV, it fell short of all 14 measured coefficients, typically by a third."}, "notes": ["BoltzTraP2 interpolated the bands from 24 k-points that symmetry leaves distinct, and misses further points near the edges by about 4 meV.", "Each mass is that of one parabolic band with as many holes and the same conductivity or Seebeck coefficient.", "While one sign of carrier conducts, the coefficient depends on how the relaxation time changes with energy, and not on its length. The second set of values has scattering in proportion to the density of states, which in doped crystals missed measurements by more, nearly always falling short, and sometimes had the wrong sign.", "Doping only moves the Fermi level in the static crystal's bands, which is crude at 10²¹ per cm³. Phonon drag and polarons are left out, and whether the crystal can be so doped or so heated isn't calculated.", "The remaining notes are on the crystal's structure and ground state.", "A real form can lie above another if it is made at high pressure or temperature. DFT can also misrank two forms, as r²SCAN puts rutile above anatase, and hcp Co above bcc.", "The gap in r²SCAN is typically 20 to 30% too narrow, by our tests."], "caution": "Some of these results are doubtful; see the notes after them.", "structure": {"cell": {"a": 7.335}, "sites": [["Na", "4a", 0.2732, 0.2732, 0.2732], ["Al", "4a", 0.7843, 0.7843, 0.7843], ["Si", "4a", 0.5226, 0.5226, 0.5226], ["O", "4a", 0.6486, 0.6486, 0.6486], ["O", "12b", 0.0277, 0.372, 0.8343]], "relaxed_in": "r²SCAN", "starting_structure": "a calculated one from the Materials Project"}, "values": {"net_doping_per_cm3": [1e+18, 1e+19, 1e+20, 1e+21], "seebeck_coefficient_microvolt_per_K": {"300 K": [827, 629, 430, 234], "600 K": [871, 672, 474, 274], "900 K": [887, 688, 490, 290]}, "seebeck_coefficient_with_scattering_by_density_of_states_microvolt_per_K": {"300 K": [812, 614, 418, 237], "600 K": [887, 689, 491, 293], "900 K": [898, 699, 501, 301]}, "conductivity_over_relaxation_time_1e18_per_ohm_m_s": {"300 K": [0.0021, 0.021, 0.21, 2.0], "600 K": [0.0016, 0.016, 0.16, 1.5], "900 K": [0.0013, 0.013, 0.13, 1.3]}, "fermi_level_below_the_valence_band_top_eV": {"300 K": [-0.19, -0.13, -0.07, -0.01], "600 K": [-0.43, -0.31, -0.19, -0.07], "900 K": [-0.68, -0.5, -0.33, -0.14]}, "conductivity_mass_in_electron_masses": {"300 K": [13, 13, 13, 14], "600 K": [18, 18, 18, 18], "900 K": [21, 21, 22, 22]}, "seebeck_mass_in_electron_masses": {"300 K": [13, 13, 13, 13], "600 K": [9.3, 9.3, 9.2, 8.9], "900 K": [7.0, 7.0, 7.0, 6.7]}, "highest_power_factor_over_relaxation_time_1e10_W_per_m_K2_s": {"300 K": 11, "600 K": 12, "900 K": 11}, "doping_at_that_power_factor_per_cm3": {"300 K": 1e+21, "600 K": 1e+21, "900 K": 1e+21}, "seebeck_coefficient_at_that_power_factor_microvolt_per_K": {"300 K": 234, "600 K": 274, "900 K": 290}, "gap_of_these_bands_eV": 5.17}, "ground_state": {"method": "r²SCAN", "program": "dft", "energy_above_hull_meV_per_atom": 18, "magnetic_order": "none"}, "notes_on_the_results": {"notes": ["The holes are so heavy that they may hop rather than move in bands, which the calculation assumes.", "The bands have a gap of 5.17 eV, against a gap of 5.18 eV without spin–orbit coupling.", "Within 0.3 eV of their top, the valence bands have maxima at R (one valley, shared by 2 bands), at R (one valley, shared by 2 bands, 0.02 eV lower), at Γ (one valley, 0.04 eV lower), at Γ (one valley, 0.06 eV lower) and further off at other points. Valleys with a barrier of under 15 meV between them count as one.", "The highest power factor is sought among the dopings of 10¹⁷ to 10²¹ per cm³ that give the coefficient the carriers' own sign, and leave the Fermi level within 0.5 eV of the gap. At 300, 600 and 900 K it is still rising at one of those limits.", "The remaining notes are on the crystal's structure and ground state.", "The crystal lies 18 meV per atom above another structure of this formula, a measured one (COD 2100988) in space group Pca2_1."]}, "run_times": {"this_property": ["r²SCAN+SOC single point with band energies, 3 runs (28 atoms, 3×3×3 k-mesh): from 23 s (bands at 3 k-points) to 2.1 min (bands at 42 k-points) on 16 vCPUs (Intel Xeon), summing to 2.9 min.", "BoltzTraP2, band interpolation and Boltzmann transport (28 atoms, 28 bands, 24 irreducible k-points): 6 s on 4 vCPUs (AMD EPYC).", "BoltzTraP2, band interpolation and search for valleys (28 atoms, 28 bands, 24 irreducible k-points): 3 s on 4 vCPUs (AMD EPYC).", "Together these used 47 vCPU-minutes."]}}